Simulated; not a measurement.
{"formula": "V4Mn5Al", "space_group": "P4/mmm", "property": "optical response and colour of a metal", "method": {"name": "r²SCAN", "program": "dft", "known_error": "In our tests on 21 metals, its reflectance near 633 nm missed the measured one by 4 percentage points in the median, but by 19 to 28 in copper, TiN and AuAl₂, and in an earlier test by 38 in VN."}, "notes": ["The spectrum is that of independent particles, without local fields or spin–orbit coupling. The free electrons' damping isn't calculated, but taken as 0.1 eV. The transitions between bands are smeared by 0.1 eV, and their lifetimes, which would smooth peaks and dips, are left out.", "A reflectance is a flat surface's at normal incidence, and the colour is that of its mirror reflection in daylight. They and ε are means over polarisations. The film is free-standing and has that mean ε, and the sunlight is AM1.5G. The sphere is far smaller than the wavelength, and a value for a range is a mean over photon energy. The dip is the lowest clear local minimum from 390 to 750 nm, and its place is only rough.", "These are the figures of the magnetic order that is given, and can change much with that order. The plasma energy and colour can be far off if the moments are false.", "The lowest plasmon is taken as the first energy at which ε₁ rises through zero with an ε₂ under 2, or under 5 if that zero is sharp. The strongest peak of energy loss can lie far higher. Over 8 eV ε₁ often grazes zero, so the plasmon can be many eV wide, and another zero could have counted. Its energy hasn't been tested against measurement.", "The remaining notes are on the crystal's structure and ground state.", "r²SCAN can give a metal moments that are too large, or that the real one lacks, and can choose the wrong order.", "r²SCAN's large moments on V or Mn made several metals' volumes over 5% too large in our tests."], "values": {"unscreened_plasma_energy_of_free_electrons_eV": 4.1, "least_unscreened_plasma_energy_over_polarisations_eV": 3.9, "polarisation_of_plasmon_and_onset": "none, as they are those of the mean ε", "lowest_plasmon_eV": 15.97, "interband_onset_eV": null, "reflectance_percent": {"450 nm": 47, "550 nm": 47, "633 nm": 48, "650 nm": 49}, "permittivity_at_633_nm": {"ε1": 4.4, "ε2": 17}, "dip_in_reflectance": {"wavelength_nm": 470, "reflectance_percent": 46}, "interband_ε2": {"0.5 eV": 44, "0.75 eV": 28, "1 eV": 19, "1.25 eV": 18, "1.5 eV": 25, "2 eV": 17, "3 eV": 22, "5 eV": 9.3}, "colour_CIELAB": {"L*": 74, "a*": 1, "b*": 0, "C*": 1}, "sunlight_absorbed_by_an_opaque_piece_percent": 47, "daylight_through_a_10_nm_film_percent": 26, "width_of_hyperbolic_range_eV": 0.0, "absorption_of_a_small_sphere_in_water_um2_per_um3": {"400 to 700 nm": 11, "700 to 1350 nm": 5.6}, "mean_interband_ε2_from_800_to_2500_nm": 24}, "structure": {"cell": {"a": 3.021, "c": 14.885}, "sites": [["V", "2g", 0, 0, 0.1007], ["V", "2g", 0, 0, 0.3029], ["Mn", "1c", 0.5, 0.5, 0], ["Mn", "2h", 0.5, 0.5, 0.1992], ["Mn", "2h", 0.5, 0.5, 0.3954], ["Al", "1b", 0, 0, 0.5]], "relaxed_in": "r²SCAN", "starting_structure": "a calculated one from the Alexandria database"}, "ground_state": {"method": "r²SCAN", "program": "dft", "energy_above_hull_meV_per_atom": 26, "magnetic_order": "ferrimagnetic"}, "notes_on_the_results": {"notes": ["The free electrons' plasma energy is 4.10 eV (4.2 across c and 3.9 along c). The mean ε₁ first rises through zero at 1.07 eV, but with an ε₂ of 19 that is too damped to count as a plasmon. The lowest zero that is sharp, or has little loss, is the plasmon at 15.97 eV.", "Up to 8 eV, the mean ε₂ of the transitions between bands has local peaks of 26 at 1.6 eV, 23 at 3.1 eV and 6.0 at 7.2 eV. It is already over 1 at 0.3 eV, the lowest energy that is looked at, so no onset is given. A clear window, in which it stays under 1 just above the plasmon, is looked for only where the plasmon lies under 5 eV.", "Between 0.5 and 5 eV, a small sphere of it in water absorbs with its most prominent peak at 1.10 eV, where its cross-section for each volume is 6.2 μm² per μm³ and ε is 0.67 + 15i for the polarisation that absorbs most. By 5 eV that cross-section has risen further, to 53. The sphere's plasmon needs ε₁ near −3.5 and a small ε₂.", "From 0.95 eV to 1.08 eV, ε₁ is negative for one polarisation and positive for another, and that is the widest of several such stretches. But to count as hyperbolic it has to be larger in size than ε₂ in both, and no such range is 0.05 eV wide. Within that stretch it comes nearest at 1.06 eV, where ε is −1.6 + 16i across c and 2.0 + 26i along c."]}, "run_times": {"this_property": ["r²SCAN single point with independent-particle optics (10 atoms, 676 k-points, 338-point k-mesh for the optics, 159 bands, k·p interpolation between the k-points, spin-polarised): 73 s on 16 vCPUs (AMD EPYC)."]}}